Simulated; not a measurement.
{"formula": "KReF5", "space_group": "C2/c", "property": "band gap", "method": {"name": "HSE06, without phonons or spin–orbit coupling", "program": "dft", "known_error": "In our one test on a magnet of a 4d or 5d metal HSE06's gap was about 2 eV wider than the measured one, and in 44 magnetic insulators of 3d metals it missed by 0.7 eV on average."}, "notes": ["Excitations within a partly filled d shell can absorb light far below this gap.", "Spin–orbit coupling, which is left out, may change this gap.", "Coordinates of k are in the reciprocal axes of the conventional cell.", "The remaining notes are on the crystal's structure and ground state.", "The magnetic orders were compared without spin–orbit coupling, which is strong on Re, and can change which is lowest.", "r²SCAN can choose the wrong magnetic order, or give one to a crystal that really has none."], "structure": {"cell": {"a": 9.791, "b": 7.388, "c": 7.9, "beta": 113.18}, "sites": [["K", "4e", 0, 0.4733, 0.25], ["Re", "4a", 0, 0, 0], ["F", "4e", 0, 0.0493, 0.25], ["F", "8f", 0.0137, 0.2609, 0.9777], ["F", "8f", 0.2138, 0.0199, 0.6074]], "relaxed_in": "r²SCAN", "starting_structure": "a calculated one from the Alexandria database"}, "values": {"band_gap_eV": 3.28, "gap_type": "direct", "valence_top_at": "zone-boundary point k = (1, 0, 0)", "conduction_bottom_at": "zone-boundary point k = (1, 0, 0)", "least_direct_gap_eV": 3.28, "band_gap_with_spin_orbit_eV": null}, "ground_state": {"method": "r²SCAN", "program": "dft", "energy_above_hull_meV_per_atom": 45, "band_gap_eV": 1.81, "band_gap_with_spin_orbit_eV": 1.44, "magnetic_order": "antiferromagnetic"}, "notes_on_the_results": {"notes": ["The valence bands are as high at the zone-boundary point k = (1, 0, −0.5), to within 0.01 eV.", "HSE06 with spin–orbit coupling isn't set up here for magnets. The change that the coupling makes in r²SCAN would leave a gap of 2.91 eV, but what it does to this partly filled shell there needn't hold in HSE06."]}, "run_times": {"this_property": ["HSE06 single point with band energies (14 atoms, 45 k-points, bands at 8 k-points, spin-polarised): 40 s on 16 vCPUs (Intel Xeon)."]}}